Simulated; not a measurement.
{"formula": "HfCo3Al2", "space_group": "P4/mmm", "property": "altermagnetism and spin splitting", "method": {"name": "r²SCAN", "program": "dft", "known_error": "Its classing of a given order agreed with a second analysis for all 137 antiferromagnets in our tests, so it is as sure as the calculated order and structure."}, "notes": ["In the calculated order, spins are parallel out to 2.82 Å, and opposed in half of the Co1–Co1 pairs at 2.95 Å and in half of the Co2–Co2 pairs at 2.95 Å. An element's sites are numbered as they come in the structure. The real crystal's pattern can be another.", "The values leave out spin–orbit coupling.", "The remaining notes are on the crystal's structure and ground state.", "r²SCAN puts the magnetic metals Cr, Fe and Co too low in energy beside many of their compounds, so one that has been made can seem unstable, most of all where that element is among its competing phases.", "r²SCAN can give a metal moments that are too large, or that the real one lacks, and can choose the wrong order."], "caution": "The crystal's structure or ground state is in some doubt; see the notes after the results.", "structure": {"cell": {"a": 2.952, "c": 8.941}, "sites": [["Hf", "1a", 0, 0, 0], ["Co", "1d", 0.5, 0.5, 0.5], ["Co", "2h", 0.5, 0.5, 0.1846], ["Al", "2g", 0, 0, 0.3445]], "relaxed_in": "r²SCAN", "starting_structure": "a guess, made by putting other elements into a known structure and scaling its cell"}, "values": {"is_altermagnet": false, "largest_spin_moment_within_a_sphere_μB": 1.06}, "ground_state": {"method": "r²SCAN", "program": "dft", "energy_above_hull_meV_per_atom": 118, "magnetic_order": "antiferromagnetic"}, "notes_on_the_results": {"notes": ["It isn't an altermagnet, since a translation takes one spin's atoms to the other's, which makes the two spins' bands the same at every k-point. None of the orders that were searched is one.", "The remaining notes are on the crystal's structure and ground state.", "Another structure of this formula, one from Alexandria in space group P-3m1, lies 66 meV per atom below the crystal.", "In its magnetic order, a distortion strains the crystal by up to 1.7%, which is averaged out in the structure that is given."]}}